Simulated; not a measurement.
{"formula": "Sc2O3", "space_group": "Ia-3", "property": "the electronic and static permittivities, Born charges and optical vibrations at Γ", "method": {"name": "the dielectric response, starting from the crystal as relaxed in RPBE", "program": "our DFT code", "run_in": "RPBE", "as_run": ["Our DFT code calculated the response to a field and the vibrations at Γ by perturbation theory in RPBE, for the relaxed crystal."], "by_quantity": ["birefringence: RPBE, of the electrons alone, at long wavelengths; in size", "refractive index: RPBE, of the electrons alone, at long wavelengths"], "in_general": "Perturbation theory gives the electronic permittivity and, except in most magnets, the Born charges. Where it can't take the ground state's functional, another stands in. Harmonic vibrations give the ions' part. Against measurements, r²SCAN's electronic permittivity was typically 5% off (HSE06's 2%), at worst 31% high or 66% low, and the top frequency 3%. Across 120 crystals, r²SCAN's static permittivity was typically 4% off below 20, and 21% above. Our DFT code gives the electrons' response and force constants. A repeat uses VASP. Our own scripts take slopes where runs give only forces or Berry phases, impose symmetry and sum rules, find the modes, and apply Gonze and Lee's formulas."}, "notes": ["Our DFT code calculated the response to a field and the vibrations at Γ by perturbation theory in RPBE, for the relaxed crystal."], "structure": {"cell": {"a": 9.979}, "sites": [["Sc", "8a", 0, 0, 0], ["Sc", "24d", 0.2863, 0, 0.25], ["O", "48e", 0.0955, 0.1413, 0.6314]], "relaxed_in": "RPBE", "starting_structure": "a measured one from the Crystallography Open Database"}, "values": {"electronic_permittivity": 4.57, "static_permittivity": 19.6, "refractive_index": 2.137, "birefringence": 0, "lowest_optical_vibration_at_Γ_in_cm⁻¹": 158, "highest_vibration_at_Γ_without_the_longitudinal_shift_in_cm⁻¹": 622, "highest_vibration_at_Γ_with_the_longitudinal_shift_in_cm⁻¹": 669}, "notes_on_the_results": {"notes": ["Electronic permittivity ε∞, with the ions held: 4.57. Well below the gap and above the vibrations, the mean gives a refractive index of 2.137.", "Born charges in e, as means over directions: Sc1 +3.90 (principal values +2.88, +4.41 and +4.41), Sc2 +3.75 (principal values +3.35, +3.58 and +4.33), O −2.53 (principal values −3.05, −2.33 and −2.21).", "Static permittivity, with the ions free and the cell held: 19.6. Of the 15.0 that the ions add to the mean, 6.44 comes from the vibration at 314 cm⁻¹ (kinetic energy 78% O and 22% Sc), 2.65 from that at 362 cm⁻¹ (73% O and 27% Sc) and 2.06 from that at 274 cm⁻¹ (64% O and 36% Sc). The lowest vibration that adds 0.1 or more is at 191 cm⁻¹ (86% Sc and 14% O), and adds 0.10. The polar vibrations' mean frequency, weighted by what each adds and taken over inverse squares, is 301 cm⁻¹.", "Optical vibrations at Γ, without the longitudinal shift, run from 158 to 622 cm⁻¹, and number 117. The lowest one's kinetic energy is 91% Sc, and the highest one's 90% O and 10% Sc. With the field that a long polar wave brings, the highest frequency in any direction is 669 cm⁻¹, and that vibration's kinetic energy is 70% O and 30% Sc."]}, "run_times": {"this_calculation": ["Our DFT code, RPBE DFPT Γ-point phonons, permittivity and Born charges with their ground state (40 atoms, 3×3×3 k-mesh): 3.4 min on 16 vCPUs (AMD EPYC)."]}}